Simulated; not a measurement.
{"formula": "BaSi2O5", "space_group": "C2/c", "property": "electronic permittivity and Born charges", "method": {"name": "HSE06 perturbation theory, with the ions held, on the structure from r²SCAN", "program": "dft", "known_error": "In our tests of HSE06 on 19 crystals without moments, the electronic permittivity was typically 2% from the measured one, and at worst 35% too low."}, "notes": ["The indices and the reflectance, at normal incidence, hold well below the gap and above the vibrations, and the polarisability is by Clausius and Mossotti's relation. A single permittivity is a mean over directions, and the single index and the reflectance follow from the mean electronic permittivity. The principal indices are listed lowest first, and the birefringence is their spread.", "Tensors have x along a and y in the plane of a and b, and a Born tensor is that of the atom at its site's listed position, with a row for each direction of the field. An element's sites are numbered in the structure's order.", "The structure's stability wasn't tested in HSE06.", "The remaining notes are on the crystal's structure and ground state.", "The gap in r²SCAN is typically 20 to 30% too narrow, by our tests."], "structure": {"cell": {"a": 23.231, "b": 4.657, "c": 13.655, "beta": 97.53}, "sites": [["Ba", "4a", 0, 0, 0], ["Ba", "8f", 0.1638, 0.4523, 0.4362], ["Si", "8f", 0.0664, 0.1069, 0.7711], ["Si", "8f", 0.1022, 0.4116, 0.1504], ["Si", "8f", 0.237, 0.3758, 0.1795], ["O", "4e", 0, 0.77, 0.25], ["O", "8f", 0.0705, 0.4665, 0.5498], ["O", "8f", 0.0693, 0.1217, 0.1807], ["O", "8f", 0.0864, 0.0064, 0.3789], ["O", "8f", 0.1077, 0.3792, 0.7476], ["O", "8f", 0.1687, 0.322, 0.1355], ["O", "8f", 0.2297, 0.0072, 0.9061], ["O", "8f", 0.2369, 0.4354, 0.7806]], "relaxed_in": "r²SCAN", "starting_structure": "a measured one from the Crystallography Open Database"}, "values": {"electronic_permittivity": 2.55, "refractive_index": 1.6, "principal_refractive_indices": [1.584, 1.599, 1.608], "birefringence": 0.025, "reflectance_below_the_gap": 0.053, "electronic_polarisability_Å3_per_formula_unit": 9.93, "electronic_permittivity_tensor": [[2.56, 0, -0.01], [0, 2.51, 0], [-0.01, 0, 2.58]], "born_charges_e": [{"site": "Ba1", "mean": 2.63, "tensor": [[2.71, -0.11, 0.04], [-0.09, 2.54, 0.07], [-0.01, -0.03, 2.65]]}, {"site": "Ba2", "mean": 2.62, "tensor": [[2.68, -0.02, -0.07], [0, 2.54, 0.03], [-0.09, 0.15, 2.64]]}, {"site": "Si1", "mean": 3.12, "tensor": [[3.13, -0.09, 0.03], [0.29, 3.05, 0.1], [-0.02, -0.11, 3.19]]}, {"site": "Si2", "mean": 3.13, "tensor": [[3.19, -0.03, -0.17], [0.27, 3.06, 0.12], [0.02, -0.11, 3.14]]}, {"site": "Si3", "mean": 3.14, "tensor": [[3.2, -0.01, 0.05], [-0.24, 3.06, 0.08], [0.02, -0.18, 3.17]]}, {"site": "O1", "mean": -1.75, "tensor": [[-2.83, 0, -0.34], [0, -1.17, 0], [-0.14, 0, -1.25]]}, {"site": "O2", "mean": -1.76, "tensor": [[-1.7, -0.15, -0.1], [-0.12, -1.67, -0.16], [-0.11, -0.25, -1.91]]}, {"site": "O3", "mean": -1.82, "tensor": [[-1.36, -0.58, 0.19], [-0.56, -2.21, 0.7], [0.09, 0.59, -1.9]]}, {"site": "O4", "mean": -1.75, "tensor": [[-1.68, -0.16, -0.03], [-0.1, -1.56, -0.17], [0.04, -0.27, -2.01]]}, {"site": "O5", "mean": -1.77, "tensor": [[-1.39, -0.51, 0.13], [-0.5, -2.0, 0.62], [0.05, 0.47, -1.91]]}, {"site": "O6", "mean": -1.81, "tensor": [[-2.91, 0.09, -0.19], [0.06, -1.07, 0.04], [-0.24, 0.07, -1.46]]}, {"site": "O7", "mean": -1.76, "tensor": [[-1.82, -0.23, 0.26], [-0.17, -1.72, 0.14], [0.21, 0.24, -1.73]]}, {"site": "O8", "mean": -1.78, "tensor": [[-1.27, 0.3, 0.05], [0.19, -2.16, 0.78], [0.12, 0.66, -1.91]]}]}, "measured": ["Measured on BaSi2O5 (sanbornite (β, orthorhombic), Pnma): refractive index 1.617 (at 589 nm, single value for biaxial crystal).", "Measured on BaSi2O5 (amorphous): refractive index 1.61 (at 589 nm, glass)."], "ground_state": {"method": "r²SCAN", "program": "dft", "energy_above_hull_meV_per_atom": 0, "magnetic_order": "none"}, "run_times": {"this_property": ["HSE06 single point (48 atoms, 10 k-points): 36 s on 16 vCPUs (AMD EPYC).", "HSE06 DFPT permittivity and Born charges with their ground state (48 atoms, 10 k-points): 15 min on 32 vCPUs (AMD EPYC).", "Together these used 8.1 vCPU-hours."]}}